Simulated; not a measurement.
{"formula": "Na4Be2SnSi6O18·2H2O", "space_group": "C2/c", "property": "effective masses", "method": {"name": "r²SCAN without spin–orbit coupling or phonons, as the bare bands' conductivity masses, averaged over each edge's carriers at 300 K", "program": "The DFT code and BoltzTraP2 26.3.1", "known_error": "We have no test on bands as narrow as its holes', whose masses depend strongly on the functional, and whose real carriers often hop as small polarons, while in our tests the electrons' masses of 12 semiconductors were 8% off HSE06's."}, "notes": ["A carrier's mass is the harmonic mean over directions.", "The distance to the next band is the least at one k-point, among the states within 0.1 eV of the edge.", "A density-of-states mass gives the effective density of states at 300 K, and can lie under the conductivity mass where a band isn't parabolic.", "The remaining notes are on the crystal's structure and ground state.", "The gap in r²SCAN is typically 20 to 30% too narrow, by our tests."], "structure": {"cell": {"a": 20.633, "b": 7.417, "c": 12.001, "beta": 117.33}, "sites": [["Na", "8f", 0.0535, 0.2328, 0.2002], ["Na", "8f", 0.243, 0.0592, 0.268], ["Be", "4e", 0, 0.5787, 0.25], ["Be", "4e", 0, 0.8936, 0.25], ["Sn", "4c", 0.25, 0.25, 0], ["H", "8f", 0.1847, 0.1389, 0.4168], ["H", "8f", 0.1881, 0.3447, 0.4015], ["Si", "8f", 0.1021, 0.0574, 0.9994], ["Si", "8f", 0.1041, 0.4645, 0.9939], ["Si", "8f", 0.1173, 0.24, 0.6968], ["O", "8f", 0.0398, 0.454, 0.3693], ["O", "8f", 0.0435, 0.0194, 0.3675], ["O", "8f", 0.0552, 0.2633, 0.7408], ["O", "8f", 0.0837, 0.2637, 0.0271], ["O", "8f", 0.1008, 0.0548, 0.6157], ["O", "8f", 0.1196, 0.4149, 0.6177], ["O", "8f", 0.1816, 0.231, 0.3559], ["O", "8f", 0.1819, 0.4553, 0.9909], ["O", "8f", 0.1858, 0.0528, 0.0203], ["O", "8f", 0.2, 0.2193, 0.8083]], "relaxed_in": "r²SCAN", "starting_structure": "a calculated one from the Materials Project"}, "values": {"electron_mass_mₑ": 0.61, "electron_masses_by_direction_mₑ": {"at 16° from the normal to the bc plane": 0.67, "across that direction": 0.58}, "electron_density_of_states_mass_mₑ": 0.59, "effective_density_of_conduction_states_at_300_K_per_cm3": 1.1e+19, "conduction_bottom_at": "Γ", "distance_to_the_next_conduction_band_eV": 0.71, "hole_mass_mₑ": 6.1, "hole_masses_by_direction_mₑ": {"at 25° from the normal to the ab plane": 3.9, "at 3° from [10−1]": 6.9, "along b": 11}, "hole_density_of_states_mass_mₑ": 4.1, "effective_density_of_valence_states_at_300_K_per_cm3": 2.1e+20, "valence_top_at": "Γ", "distance_to_the_next_valence_band_eV": 0.02}, "ground_state": {"method": "r²SCAN", "program": "dft", "energy_above_hull_meV_per_atom": 0, "magnetic_order": "none"}, "run_times": {"this_property": ["r²SCAN single point with band energies, 5 runs (74 atoms, 12 k-points): from 14 s (bands at 23 k-points) to 5.4 min (bands at 320 k-points) on 16 vCPUs, summing to 12 min.", "BoltzTraP2, band interpolation and Boltzmann transport (74 atoms, 11 bands, 329 irreducible k-points): 3 s on 4 vCPUs (AMD EPYC).", "Together these used 3.3 vCPU-hours."]}}